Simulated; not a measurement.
{"step": "SiH2* → SiH* + H*", "face": "Pt(111)", "about": "Part of a network of reactions for the thermal atomic layer deposition of Pt on itself. The slab was cut from the crystal at rev-vdW-DF2's lattice (a = 3.954 Å), and is 6.8 Å thick, with its lowest 50% of atoms held. In rev-vdW-DF2's tests of this slab with Cl, CO and an adatom, a finer k-mesh than the energies' moved an energy of adsorption by up to 0.02 eV (1.5%), a wider cell (where the site was the same) by 0.03 eV (1.7%), and more held layers by 0.04 eV (2.7%), where the percentages are of those energies' mean size.", "method": "Plane-wave PAW DFT in our DFT code. rev-vdW-DF2 made the structures and vibrations, from starts that learned potentials proposed, and r²SCAN+rVV10, optB88-vdW and RPBE are single points on those structures. optB88-vdW is close kin to rev-vdW-DF2, so their agreement shows little, and RPBE has no dispersion, so it binds large fragments too weakly. A star marks what is adsorbed. Each fragment is alone in its cell on a clean face, where a film that grows is crowded and rough. Energies are electronic, with no zero-point energy unless they say so. The slab is Pt76, with its lowest 38 atoms held, in a cell of 1.29 nm² by 22.5 Å, with a dipole correction. Its k-mesh is 2×2 shifted for structures and 3×3 shifted for energies, which are extrapolated from a Gaussian smearing of 0.2 eV. Each energy had a search for lower electronic states. rev-vdW-DF2's also tested for a magnet, and the other methods have spin only where it found one. Wavenumbers are with the slab held still, so by the reduced mass the stretch of a bond to one of its atoms is too low, by up to about half where that atom is much the lighter. Reactants and products are each at their lowest found, and apart, from runs that aren't among those timed here. Atoms count as bonded within 1.22 times the sum of their covalent radii plus 0.1 Å, and hollows of different stacking aren't told apart.", "search": "The learned potential PET-MAD began 36 scans and 80 guesses with the bonds half made, and refined the lowest. Another learned potential climbed from 32 copies of the lowest tops. DFT tried 2 of the lowest paths, and a lower one may exist. Moves between sites and conformers are taken to be faster than the step. One calculator jumped between all these structures, which is the likely cause of any warning on its trajectory's energy.", "known_errors": ["Against 15 barriers of small molecules on Ru, Rh, Ir and NiAl, derived from measurements (three are those of functionals that match molecular beams, one of them RPBE), the mean absolute error was 0.41 eV (46% of the mean size) in rev-vdW-DF2, 0.50 (55%) in r²SCAN+rVV10, 0.35 (39%) in optB88-vdW and 0.16 (18%) in RPBE. On average rev-vdW-DF2 put the 7 from the gas 0.56 eV (77%) too low, the 5 splittings on the surface 0.29 eV (31%) too low and the 3 recombinations 0.28 eV (22%) too high. In rev-vdW-DF2, 29 differences between them of over 0.2 eV (0.87 on average) were 58% off, and 86% had the right sign. So rev-vdW-DF2 missed our pass mark (0.2 eV and 25%, with differences under 50% off and 85% right in sign). RPBE met it. Trends between faces are barely tested. No measured case had a halogen, a precursor or a large ligand, or was on Mo or a silicide.", "A random 162 steps were searched again on PET-MAD alone, about three times as hard and from another seed. In rev-vdW-DF2 its top was over 0.1 eV lower (about 14% of a typical barrier) in 24, and that much higher in 11. Only 10 of the lower ones were converged saddles that lead to the products, and those were at most 0.5 eV lower.", "As a test of the program alone, VASP made r²SCAN+rVV10 single points on the same structures for 1099 steps of smaller fragments without spin. Its barriers differed from our DFT code's by a mean 0.004 eV (0.6% of their mean size), and by at most 0.03."], "outcome": "The top is a saddle that was converged on DFT's forces, with a negative curvature along its mode. DFT relaxations from its two sides gave the structures before and after it. Those could stop at 0.05 eV/Å, so either may be a shelf and no true minimum. The saddle's mode hardly changes the reacting Si–H distance, so it's mainly another motion, such as a turn, a slide or an approach to the slab.", "top_above_the_reactants_eV": {"rev-vdW-DF2": 0.01, "r²SCAN+rVV10": -0.01, "optB88-vdW": 0.04, "RPBE": 0.04, "range": "0.05 eV, of values near zero (0.05 eV without RPBE)"}, "reaction_energy_eV": {"rev-vdW-DF2": -0.9, "r²SCAN+rVV10": -1.11, "optB88-vdW": -0.76, "RPBE": -0.76, "range": "0.35 eV, 40% of their mean size (0.35 eV without RPBE)", "signs": "agree"}, "rates": {"about": "By transition-state theory, at kT/h over the highest in free energy of the top and the two sides, with no tunnelling, diffusion or count of equivalent paths. Where two fragments meet, a constant is per site, and is to be multiplied by both coverages. The adsorbate's atoms vibrate harmonically on a rigid slab, with imaginary modes and those under 50 cm⁻¹ raised to that, which understates the entropy of what is loosely bound.", "°C": [200, 300, 400], "forward": {"rev-vdW-DF2_zero_point_change_to_the_top_eV": -0.03, "rev-vdW-DF2_prefactor_over_the_top_at_300_°C_per_s": "2.5e+12", "log10_rate_constant_per_s": {"rev-vdW-DF2": [12.5, 12.5, 12.5], "r²SCAN+rVV10": [12.8, 12.7, 12.7], "optB88-vdW": [12.3, 12.3, 12.4], "RPBE": [12.3, 12.3, 12.4], "range": [0.5, 0.4, 0.3], "range_without_RPBE": [0.5, 0.4, 0.3]}}, "backward": {"rev-vdW-DF2_zero_point_change_to_the_top_eV": 0.03, "rev-vdW-DF2_prefactor_over_the_top_at_300_°C_per_s": "1.1e+13", "log10_rate_constant_per_s": {"rev-vdW-DF2": [3.0, 4.8, 6.0], "r²SCAN+rVV10": [1.0, 3.2, 4.7], "optB88-vdW": [4.2, 5.8, 6.9], "RPBE": [4.3, 5.9, 7.0], "range": [3.3, 2.7, 2.3], "range_without_RPBE": [3.2, 2.6, 2.2]}}}, "in_rev-vdW-DF2": {"apart": {"SiH2*": "Si to 2 Pt", "H*": "H to 3 Pt", "SiH*": "Si to 3 Pt"}, "along_the_path": {"before": {"eV_against_the_top_on_the_structures_mesh": -0.01, "parting_Si1–H3_Å": 1.5, "bonded": "Si to 3 Pt"}, "top": {"eV_against_the_top_on_the_structures_mesh": 0.0, "parting_Si1–H3_Å": 1.52, "bonded": "Si to 3 Pt"}, "after": {"eV_against_the_top_on_the_structures_mesh": -0.73, "parting_Si1–H3_Å": 2.56, "bonded": "Si to 3 Pt; H to 1 Pt"}}, "at_the_top": {"bonds_to_the_slab_Å": {"Si1–Pt(s)": [2.33, 2.33, 2.73]}, "own_bonds_Å": {"Si1–H2": 1.5, "Si1–H3": 1.52}, "bader_charge_e": 1.03, "bader_charges_e": {"Si1": 2.22, "H2": -0.6, "H3": -0.59}, "work_function_eV": {"clean": 5.95, "with_it": 5.7}, "d_band_centre_of_the_bonded_atoms_when_clean_eV": -2.18, "largest_move_of_a_slab_atom_Å": 0.12, "wavenumbers_cm-1": "138i 195 237 370 375 586 865 1968 2104", "structure_Å": "Si1 0.00 0.00 1.86; H2 0.38 0.88 3.02; H3 -0.56 -1.29 2.45; Pt(s) -0.81 -1.86 0.04; Pt(s) -1.16 0.99 0.11; Pt(s) 1.51 -0.17 0.11"}}, "run_times": ["a search for a fragment's poses with the learned potential PET-MAD (79 atoms): 208 s on 16 vCPUs (Intel Xeon).", "a search for a step's saddles with the learned potential PET-MAD (79 atoms): 1,844 s on 16 vCPUs (AMD EPYC).", "rev-vdW-DF2 search for a saddle and its ends in our DFT code, with the learned potential PET-MAD choosing the steps (79 atoms): 1,974 s on 16 vCPUs (AMD EPYC).", "rev-vdW-DF2 relaxation of a slab in our DFT code (76 atoms): 85 s on 16 vCPUs (Intel Xeon).", "rev-vdW-DF2 single point on a slab in our DFT code, with a search for lower electronic states, 3 runs (76 to 79 atoms): 46 to 482 s each on 16 vCPUs (AMD EPYC, Intel Xeon).", "r²SCAN+rVV10 single point on a slab in our DFT code, with a search for lower electronic states, 2 runs (76 to 79 atoms): 208 to 406 s each on 16 vCPUs (AMD EPYC, Intel Xeon).", "optB88-vdW single point on a slab in our DFT code, with a search for lower electronic states, 2 runs (76 to 79 atoms): 71 to 106 s each on 16 vCPUs (AMD EPYC, Intel Xeon).", "RPBE single point on a slab in our DFT code, with a search for lower electronic states, 2 runs (76 to 79 atoms): 78 to 88 s each on 16 vCPUs (AMD EPYC, Intel Xeon).", "searches for saddles and their ends with a learned potential, and not DFT (79 atoms): 10 s on one shared H100.", "rev-vdW-DF2 force constants of an adsorbate by finite differences in our DFT code (79 atoms): 446 s on 16 vCPUs (Intel Xeon)."]}